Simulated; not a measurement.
{"formula": "Ba2Pt5Ga4", "space_group": "Fmmm", "property": "Bader charges", "method": {"name": "r²SCAN, with Bader's analysis of the density", "program": "our DFT code", "known_error": "In our tests on over 100 crystals, our DFT code's and VASP's mean charges of an element differed by 0.01 e in the median, and by about 0.3 e at most, in perchlorates, where our DFT code's match a calculation with all the electrons."}, "notes": ["Sites are numbered by element in the order of the structure's list, and are given only where an element's atoms differ by 0.05 e or more.", "A Bader charge is not an oxidation state: in a salt it's usually smaller, and in an alloy it also counts how the atoms share the space.", "Our own script averages the atoms' charges, and gives any maximum of the density on a bond between two like atoms of a non-metal or metalloid to those atoms.", "Electrons between the atoms, as in an electride, count as an atom's unless the density has a maximum there.", "The values leave out spin–orbit coupling."], "values": {"mean_charges_e": {"Ba": 1.33, "Pt": -0.93, "Ga": 0.5}, "charges_of_unlike_sites_e": {"Pt1": -0.91, "Pt2": -0.85, "Pt3": -1.03}, "mean_basin_volumes_Å3": {"Ba": 24.7, "Pt": 23.6, "Ga": 14.9}}, "structure": {"cell": {"a": 5.769, "b": 10.268, "c": 15.328}, "sites": [["Ba", "8i", 0, 0, 0.368], ["Pt", "4a", 0, 0, 0], ["Pt", "8e", 0.25, 0.25, 0], ["Pt", "8f", 0.25, 0.25, 0.25], ["Ga", "16m", 0, 0.1655, 0.1266]], "relaxed_in": "r²SCAN", "starting_structure": "a calculated one from the Alexandria database"}, "ground_state": {"method": "r²SCAN", "program": "our DFT code", "energy_above_hull_meV_per_atom": 25, "magnetic_order": "none"}, "run_times": {"this_property": ["Our DFT code, r²SCAN single point with Bader charges (11 atoms, 480 k-points): 15 s on 16 vCPUs (AMD EPYC)."]}}